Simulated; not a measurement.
{"reaction": "InMe3(CO) → InMe3 + CO", "what": "Loss of CO from carbonyltrimethylindium as a neutral molecule, in the gas", "ligands": {"Me": "methyl", "CO": "carbonyl"}, "about": "Each species is calculated as one uncharged molecule in vacuum, in its lowest form found, whatever its form in a real solid, liquid or vapour. Molecules are chosen to fill series, and some have never been made.", "series": ["Loss of CO from MMe3(CO) as a neutral molecule, in the gas", "Loss of L from InMe3L as a neutral molecule, in the gas", "Loss of CO from In(CO)Z3 as a neutral molecule, in the gas"], "method": {"program": "The DFT code, in Gaussian basis sets, with all electrons and scalar relativity (X2C).", "structures": "Shapes, conformers and spins were searched with the learned potential OrbMol-v2. The lowest few of each spin were then relaxed in PBE0-D3(BJ), which also gave the harmonic vibrations. That used x2c-TZVPPall on C and H, and the energies' basis on other atoms.", "energies": "Single points on those structures, each with a search for lower electronic states, in x2c-TZVPPall (quadruple zeta from K on) with added diffuse functions, and with no counterpoise correction. Open shells are unrestricted, and so is a singlet where that lowers it. Each species has the spin that is lowest in ωB97M-V, which is the main method. ωB97M(2) is a double hybrid.", "CCSD(T)": "On restricted Hartree–Fock orbitals, in x2c-TZVPPall, plus MP2's change on going to x2c-QZVPPall with added diffuse functions. Hf to Hg instead have cc-pwCVTZ-PP and cc-pwCVQZ-PP, with core potentials. The valence is correlated, with any shells just under it, and the rest is frozen. It isn't extrapolated to a complete basis.", "thermal_terms": "An ideal gas at 1 bar, of rigid rotors with PBE0-D3(BJ)'s unscaled harmonic vibrations. The entropy of modes under about 100 cm⁻¹ is damped by Grimme's formula. Only one conformer counts, so entropies and free energies of floppy molecules are rough. All the methods share these terms, and the spin–orbit shift.", "charges_and_bond_orders": "Intrinsic charges and spin populations come from the DFT code's own form of intrinsic atomic orbitals, and bond orders are Wiberg–Mayer indices in similar orbitals.", "spin_orbit_coupling": "Its shift is that of self-consistent two-component PBE0, in a triple-zeta basis with spin–orbit core potentials on heavy atoms. A light degenerate radical has its first-order lowering instead, and a free F, Cl or Br atom has its hydride's shift plus that lowering (an atom's from the DFT code's built-in PBE atom)."}, "check_against_measurements": "On 25 measured binding enthalpies of neutral ligands (mostly CO on transition metals, and amines and ethers on group 13), ωB97M-V is off by a mean of 13 kJ/mol (12%), and misses the marks that were set beforehand. Its changes between like molecules are 52% off, and 23 of the 27 clear ones have the right sign. The other methods' mean errors are PBE0-D3(BJ) 14% (a miss), r²SCAN-D4 17% (a miss), ωB97M(2) 27% (a miss), CCSD(T) 9.9% on 18. CCSD(T)'s leaves out 2 cases with a free Cu atom or opposed spins, withheld by a rule made after this check showed that such values can be far off.", "check_of_the_search": "Of 139 random reactions that were searched again, with 2.5 times the effort and other random starts, 0 of 263 species and 2 of 32 saddles came out over 4 kJ/mol lower. The largest fall in a barrier was 41 kJ/mol (13%). The reaction enthalpies moved by a mean of 0.1 kJ/mol (0.04%). That leaves out 1 whose repeat hadn't ended.", "products_less_reactants": {"enthalpy_at_298_K_kJ_per_mol": {"ωB97M-V": 15.9, "PBE0-D3(BJ)": 17.1, "r²SCAN-D4": 18.8, "ωB97M(2)": 16.9, "CCSD(T)": 16.1}, "agreement": "The 5 values agree on its sign. They span 3 kJ/mol, or 18% of ωB97M-V's.", "its_parts_kJ_per_mol": {"ωB97M-V electronic energy": 20.5, "spin–orbit shift": -0.1, "PBE0-D3(BJ) zero-point energy": -4.0, "heating to 298 K": -0.4}, "PBE0-D3(BJ)_entropy_at_298_K_J_per_mol_K": 124, "ωB97M-V_Gibbs_energy_at_1_bar_kJ_per_mol": {"298 K": -21, "500 K": -48, "700 K": -74}, "D3(BJ)_dispersion's_part_of_PBE0's_value_kJ_per_mol": 6.5}, "the_broken_bond_in_PBE0-D3(BJ)": {"ligand": "CO", "distances_Å": {"In–C": 2.736}, "bond_order": 0.29, "relaxed_force_constant_N_per_m": 13, "ligand's_intrinsic_charge_e": 0.14, "ligand's_Bader_charge_e": 0.02, "electronic_energy_to_part_the_unrelaxed_fragments_kJ_per_mol": 23, "their_relaxation_afterwards_kJ_per_mol": {"the rest": -1, "the ligand": 0}}, "ceilings_on_the_rate": {"method": "A rough ceiling, as no path was searched: the equilibrium constant, times the rate at which the two products would rejoin if every collision of hard spheres 5 Å across did so, and at most kT/h. A barrier to rejoining, a change of spin or the need to line up makes the real rate lower, perhaps by powers of ten. It's the forward rate alone, in the high-pressure limit, so a small molecule at a reactor's pressure can be far slower, and a surface far faster. The rates aren't checked against measurements, and an error of 10 kJ/mol changes one 8-fold at 300 °C. The methods share their entropies, whose error can be tenfold too, and isn't in the spread.", "200 °C": "In every method it's at the cap that kT/h sets, 10^13.0 per s, so the energies don't limit it.", "300 °C": "In every method it's at the cap that kT/h sets, 10^13.1 per s, so the energies don't limit it.", "400 °C": "In every method it's at the cap that kT/h sets, 10^13.1 per s, so the energies don't limit it."}, "species": [{"species": "InMe3(CO)", "name": "carbonyltrimethylindium", "formula": "C4H9InO", "spin": "singlet", "starts_relaxed": {"by the learned potential": 32, "by DFT, until clearly higher": 3}, "in_PBE0-D3(BJ)": {"bonds_to_the_centre": [{"ligand": "Me", "count": 3, "distances_Å": {"In–C": 2.17}, "bond_order": 0.83, "relaxed_force_constant_N_per_m": 178, "ligand's_intrinsic_charge_e": -0.34}, {"ligand": "CO", "count": 1, "distances_Å": {"In–C": 2.736}, "bond_order": 0.29, "relaxed_force_constant_N_per_m": 13, "ligand's_intrinsic_charge_e": 0.14}], "angles_degrees": {"C–In–C": [93, 120]}, "centre's_charge_e": {"intrinsic": 0.89, "Bader": 1.25}, "dipole_moment_D": 1.18, "highest_filled_level_eV": -6.87, "orbital_gap_eV": 5.34, "zero_point_energy_kJ_per_mol": 293.8, "entropy_at_298_K_J_per_mol_K": 453, "strongest_harmonic_infrared_bands_[cm⁻¹,km/mol]": [[500, 91], [709, 90], [729, 112], [2261, 131], [3048, 62]], "atoms_Å": "In 0.000 0.000 0.000; C 1.273 -0.377 -1.716; H 2.250 0.083 -1.554; H 0.850 0.050 -2.626; H 1.428 -1.446 -1.865; C 0.082 -1.325 1.716; H 0.898 -1.016 2.373; H -0.843 -1.289 2.294; H 0.270 -2.356 1.413; C -1.106 1.862 0.130; H -0.474 2.627 0.585; H -1.996 1.751 0.751; H -1.404 2.218 -0.857; C -2.110 -1.343 -1.108; O -2.974 -1.895 -1.559"}}, {"species": "InMe3", "name": "trimethylindium (TMIn)", "formula": "C3H9In", "spin": "singlet", "starts_relaxed": {"by the learned potential": 16, "by DFT, until clearly higher": 1}, "in_PBE0-D3(BJ)": {"bonds_to_the_centre": [{"ligand": "Me", "count": 3, "distances_Å": {"In–C": 2.163}, "bond_order": 0.84, "relaxed_force_constant_N_per_m": 185, "ligand's_intrinsic_charge_e": -0.34}], "angles_degrees": {"C–In–C": [119, 120, 121]}, "centre's_charge_e": {"intrinsic": 1.01, "Bader": 1.24}, "dipole_moment_D": 0.01, "highest_filled_level_eV": -7.01, "orbital_gap_eV": 6.14, "zero_point_energy_kJ_per_mol": 276.3, "entropy_at_298_K_J_per_mol_K": 379, "strongest_harmonic_infrared_bands_[cm⁻¹,km/mol]": [[504, 98], [710, 58], [732, 129], [3048, 50], [3151, 37]], "atoms_Å": "In 0.000 0.000 0.000; C -2.082 -0.588 -0.001; H -2.201 -1.500 0.588; H -2.418 -0.807 -1.016; H -2.722 0.183 0.427; C 0.680 1.683 1.179; H -0.148 2.204 1.658; H 1.224 2.389 0.549; H 1.369 1.337 1.953; C 1.444 -1.121 -1.160; H 2.089 -1.691 -0.488; H 0.962 -1.818 -1.846; H 2.083 -0.446 -1.732"}}, {"species": "CO", "name": "carbon monoxide", "formula": "CO", "smiles": "[C-]#[O+]", "spin": "singlet"}], "run_times": ["search over shapes, conformers and spins, with the learned potential OrbMol-v2, 3 runs (2 to 15 atoms): 11 to 99 s each on 4 vCPUs (AMD EPYC, Intel Xeon).", "PBE0-D3(BJ) relaxations and vibrations, in the DFT code (15 atoms): 184 s on 8 vCPUs (AMD EPYC).", "single points in four functionals, with PBE0's charges and bond orders, in the DFT code (15 atoms): 86 s on 8 vCPUs (AMD EPYC).", "PBE0-D3(BJ) relaxations and vibrations, in the DFT code, 2 runs (2 to 13 atoms): 6 to 58 s each on 4 vCPUs (AMD EPYC).", "single points in four functionals, with PBE0's charges and bond orders, in the DFT code, 2 runs (2 to 13 atoms): 9 to 92 s each on 4 vCPUs (AMD EPYC).", "PBE0 single points without and with spin–orbit coupling, in the DFT code, 3 runs (2 to 15 atoms): 3 to 14 s each on 4 vCPUs (AMD EPYC).", "CCSD(T) in a triple-zeta basis, and MP2 in a quadruple-zeta one, in the DFT code, 2 runs (13 to 15 atoms): 23 to 119 s each on 16 vCPUs (AMD EPYC).", "CCSD(T) in a triple-zeta basis, and MP2 in a quadruple-zeta one, in the DFT code (2 atoms): 3 s on 4 vCPUs (AMD EPYC).", "PBE0-D3(BJ) single points of the two unrelaxed fragments, in the DFT code (13 atoms): 12 s on 4 vCPUs (AMD EPYC)."]}